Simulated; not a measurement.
{"formula": "ScMnB4", "space_group": "Pbam", "property": "Bader charges", "method": {"name": "r²SCAN, with Bader's analysis of the density", "program": "our DFT code", "known_error": "In our tests on over 100 crystals, our DFT code's and VASP's mean charges of an element differed by 0.01 e in the median, and by about 0.3 e at most, in perchlorates, where our DFT code's match a calculation with all the electrons."}, "notes": ["Sites are numbered by element in the order of the structure's list, and are given only where an element's atoms differ by 0.05 e or more.", "A Bader charge is not an oxidation state: in a salt it's usually smaller, and in an alloy it also counts how the atoms share the space.", "Our own script averages the atoms' charges, and gives any maximum of the density on a bond between two like atoms of a non-metal or metalloid to those atoms.", "Electrons between the atoms, as in an electride, count as an atom's unless the density has a maximum there.", "The remaining notes are on the crystal's structure and ground state.", "r²SCAN can give a metal moments that are too large, or that the real one lacks, and can choose the wrong order."], "values": {"mean_charges_e": {"Sc": 1.68, "Mn": 0.69, "B": -0.59}, "charges_of_unlike_sites_e": {"B1": -0.57, "B2": -0.67, "B3": -0.54, "B4": -0.58}, "mean_basin_volumes_Å3": {"Sc": 9.2, "Mn": 9.1, "B": 8.6}}, "structure": {"cell": {"a": 5.809, "b": 11.235, "c": 3.231}, "sites": [["Sc", "4g", 0.129, 0.1491, 0], ["Mn", "4g", 0.1328, 0.4123, 0], ["B", "4h", 0.0229, 0.694, 0.5], ["B", "4h", 0.1154, 0.5482, 0.5], ["B", "4h", 0.1336, 0.9684, 0.5], ["B", "4h", 0.2103, 0.8137, 0.5]], "relaxed_in": "r²SCAN", "starting_structure": "a calculated one from the Open Quantum Materials Database"}, "ground_state": {"method": "r²SCAN", "program": "our DFT code", "energy_above_hull_meV_per_atom": 0, "magnetic_order": "antiferromagnetic"}, "run_times": {"this_property": ["Our DFT code, r²SCAN single point with Bader charges (24 atoms, 396 k-points, spin-polarised): 78 s on 16 vCPUs (AMD EPYC)."]}}